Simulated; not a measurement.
{"formula": "La6RuRhPt2", "space_group": "R3", "property": "electric field gradients and quadrupole couplings", "method": {"name": "r²SCAN", "program": "dft", "known_error": "These runs use's own PAW data, which differ from the ground state's."}, "notes": ["The gradients are for atoms at rest. Vzz is the tensor's principal value of largest size. A coupling is the size of eQVzz/h, for the isotope's tabulated quadrupole moment Q (Stone, IAEA, INDC(NDS)-0833, 2021). A site's number counts its element's sites in the structure's order.", "Spin–orbit coupling is left out, which can move the gradients at and beside Pt. In our tests it moved some heavy elements' by next to nothing, and Bi's in Bi₂Se₃ by over half."], "caution": "Some of these results are doubtful; see the notes after them.", "values": {"sites": {"La1": {"Vzz_1e21_V_per_m2": 6.87, "asymmetry": 0.69, "isotope": "139La", "quadrupole_coupling_size_MHz": 34.2, "highest_NQR_line_MHz": 6.96}, "La2": {"Vzz_1e21_V_per_m2": 7.9, "asymmetry": 0.82, "isotope": "139La", "quadrupole_coupling_size_MHz": 39.4, "highest_NQR_line_MHz": 7.82}, "Ru": {"Vzz_1e21_V_per_m2": -2.57, "asymmetry": 0.0, "isotope": "101Ru", "quadrupole_coupling_size_MHz": 28.6, "highest_NQR_line_MHz": 8.57}, "Rh": {"Vzz_1e21_V_per_m2": -3.37, "asymmetry": 0.0}, "Pt1": {"Vzz_1e21_V_per_m2": -10.2, "asymmetry": 0.0, "Vzz_axis": "along c"}, "Pt2": {"Vzz_1e21_V_per_m2": -10.5, "asymmetry": 0.0, "Vzz_axis": "along c"}}}, "structure": {"cell": {"a": 7.253, "c": 20.04}, "sites": [["La", "9b", -0.0046, 0.3204, 0], ["La", "9b", 0.01, 0.6756, 0.1648], ["Ru", "3a", 0, 0, 0.0822], ["Rh", "3a", 0, 0, 0.5846], ["Pt", "3a", 0, 0, 0.2504], ["Pt", "3a", 0, 0, 0.75]], "relaxed_in": "r²SCAN", "starting_structure": "a calculated one from the Alexandria database"}, "ground_state": {"method": "r²SCAN", "program": "dft", "energy_above_hull_meV_per_atom": 56, "magnetic_order": "none"}, "notes_on_the_results": {"notes": ["By Löwdin's projections in the DFT code, Pt1's d orbitals hold 8.98 electrons, and dxy + dx²−y² − (dxz + dyz)/2 − dz² is +0.01, with z along the axis of Vzz; Pt2's d orbitals hold 8.99 electrons, and dxy + dx²−y² − (dxz + dyz)/2 − dz² is 0.00, with z along the axis of Vzz. These counts move charge from anions to cations, so they compare only between sites with like neighbours, and to about 0.03 electron. A positive imbalance makes Vzz more positive, but uneven p orbitals, which aren't counted, often outweigh it.", "The gradient at Pt1 and Pt2 is what is left of large parts that cancel.", "At La1, La2, Ru and Rh, a coarser mesh of k-points may change the gradient by up to a quarter, or by 0.04 × 10²¹ V/m² where it is small.", "We haven't compared a gradient at Pt1 and Pt2 with measurement, so the known error doesn't cover it.", "Where the asymmetry is near 1, Vzz's sign and axis say little."]}, "run_times": {"this_property": ["r²SCAN single point with electric field gradients (10 atoms, 1,600 k-points): 3.2 min on 16 vCPUs (Intel Xeon).", "r²SCAN single point with electric field gradients on a coarser k-mesh as a check (10 atoms, 9×9×9 k-mesh): 2.6 min on 4 vCPUs (Intel Xeon).", "r²SCAN single point (10 atoms, 7×7×7 k-mesh): 21 s on 16 vCPUs (AMD EPYC).", "Together these used 67 vCPU-minutes."]}}